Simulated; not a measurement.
{"formula": "SrCaGaGeN", "space_group": "P2_1/m", "property": "band gap under pressure", "method": {"name": "r²SCAN, from cells of slightly less and more volume with the shape and atoms relaxed, at 0 K", "program": "dft", "known_error": "In our tests of r²SCAN on nine mostly stiff crystals without moments, the gap's dE/d ln V was on average 1.0 eV from the measured one and its dE/dP 7 meV per GPa, though a soft crystal's error per GPa can be many times that."}, "caution": "Some of these results are doubtful; see the notes after them.", "structure": {"cell": {"a": 6.769, "b": 3.995, "c": 8.494, "beta": 108.36}, "sites": [["Sr", "2e", 0.1914, 0.25, 0.3765], ["Ca", "2e", 0.1876, 0.25, 0.9669], ["Ga", "2e", 0.5345, 0.25, 0.7734], ["Ge", "2e", 0.6795, 0.25, 0.2882], ["N", "2e", 0.8276, 0.25, 0.8421]], "relaxed_in": "r²SCAN", "starting_structure": "a calculated one from the Open Quantum Materials Database"}, "values": {"gap_slope_with_pressure_meV_per_GPa": -11.3, "gap_slope_with_log_volume_eV": 0.62, "least_direct_gap_slope_with_log_volume_eV": 0.65, "hydrostatic_bulk_modulus_GPa": 54.6}, "ground_state": {"method": "r²SCAN", "program": "dft", "energy_above_hull_meV_per_atom": 0, "band_gap_eV": 0.2, "magnetic_order": "none"}, "notes_on_the_results": {"notes": ["With 1% less and more volume (steps of 0.01 in ln V), and the shape and atoms relaxed, the pressure changes by +0.56 and −0.53 GPa, which is a bulk modulus of 54.6 GPa. Each 1% of volume changes a by 0.25%, b by 0.26% and c by 0.53%, and the angles too.", "The r²SCAN gap changes by −6 meV when squeezed and by +6 meV when stretched, so dE/d ln V is 0.62 eV and dE/dP is −11.3 meV per GPa.", "The least direct gap changes by −7 meV when squeezed and by +6 meV when stretched, so its dE/d ln V is 0.65 eV and its dE/dP is −11.9 meV per GPa.", "A slope of under 1 eV in the volume is within the method's error, so even its sign is unsure.", "The remaining notes are on the crystal's structure and ground state.", "In r²SCAN, a gap as narrow as this crystal's is often half the real one, or less."]}, "run_times": {"this_property": ["r²SCAN relaxation in a fixed cell, 7 runs (10 atoms, 168 k-points): from 6 s (1 step) to 20 s (5 steps) on 16 vCPUs (AMD EPYC), summing to 1.7 min.", "r²SCAN single point with band energies, 3 runs (10 atoms, bands at 193 k-points): from 9 s (120 k-points) to 11 s (96 k-points) on 16 vCPUs (AMD EPYC), summing to 29 s.", "Together these used 35 vCPU-minutes."]}}